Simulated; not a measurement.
{"formula": "CeNi5In", "space_group": "P6_3/mmc", "property": "electric field gradients and quadrupole couplings", "method": {"name": "r²SCAN", "program": "our DFT code", "known_error": "In our tests on 74 crystals, none a known magnet or with a U, 83 quadrupole couplings lay typically 10% from the measured ones, but small ones can be far off, and in four salts with nearly degenerate d orbitals Fe's Mössbauer splittings were mostly 1.6 to 3 times too large."}, "notes": ["The gradients are for atoms at rest. Vzz is the tensor's principal value of largest size. A coupling is the size of eQVzz/h, for the isotope's tabulated quadrupole moment Q (Stone, IAEA, INDC(NDS)-0833, 2021). A site's number counts its element's sites in the structure's order.", "Spin–orbit coupling is left out, which can move the gradients at and beside Ce and In. In our tests it moved some heavy elements' by next to nothing, and Bi's in Bi₂Se₃ by over half.", "The gradient at Ni1, Ni2, Ni3 and Ni4 is less sure than the known error says. In our repeats of gradients over 0.3 × 10²¹ V/m² that passed our other checks, our DFT code's and VASP's sizes differed by over a quarter at 17 of 48 sites of Ni and 12 of 44 of Ir, against 4% of all others.", "The gradients are those of the magnetic state, whose order, uneven filling of the orbitals or slight distortion can give a site a gradient or an asymmetry that the structure's symmetry forbids. Where it makes a site's atoms differ, the largest is given. An NQR line leaves out the hyperfine field of that order, which would split it.", "The remaining notes are on the crystal's structure and ground state.", "r²SCAN leaves the 4f electron of trivalent Ce at the Fermi level, which can make an insulator a metal. A partly filled 4f shell has several states in r²SCAN, and a calculation can end in one that is up to 0.1 eV per atom above the lowest."], "caution": "Some of these results are doubtful; see the notes after them.", "structure": {"cell": {"a": 4.846, "c": 19.646}, "sites": [["Ce", "2a", 0, 0, 0], ["Ce", "2c", "1/3", "2/3", 0.25], ["Ni", "2b", 0, 0, 0.25], ["Ni", "2d", "1/3", "2/3", 0.75], ["Ni", "4f", "1/3", "2/3", 0.5471], ["Ni", "12k", 0.166, 0.332, 0.648], ["In", "4f", "1/3", "2/3", 0.0856]], "relaxed_in": "r²SCAN", "starting_structure": "a calculated one from the Open Quantum Materials Database"}, "values": {"sites": {"Ce1": {"Vzz_1e21_V_per_m2": null}, "Ce2": {"Vzz_1e21_V_per_m2": null}, "Ni1": {"Vzz_1e21_V_per_m2": -3.04, "asymmetry": 0.0, "isotope": "61Ni", "quadrupole_coupling_size_MHz": 11.9, "highest_NQR_line_MHz": 5.96}, "Ni2": {"Vzz_1e21_V_per_m2": -3.49, "asymmetry": 0.0, "isotope": "61Ni", "quadrupole_coupling_size_MHz": 13.7, "highest_NQR_line_MHz": 6.84}, "Ni3": {"Vzz_1e21_V_per_m2": -1.95, "asymmetry": 0.0, "isotope": "61Ni", "quadrupole_coupling_size_MHz": 7.65, "highest_NQR_line_MHz": 3.82}, "Ni4": {"Vzz_1e21_V_per_m2": -2.11, "asymmetry": 0.17, "isotope": "61Ni", "quadrupole_coupling_size_MHz": 8.25, "highest_NQR_line_MHz": 4.14}, "In": {"Vzz_1e21_V_per_m2": -3.71, "asymmetry": 0.0, "Vzz_axis": "along c (towards a neighbouring Ni)", "isotope": "115In", "quadrupole_coupling_size_MHz": 69.3, "highest_NQR_line_MHz": 11.5}}}, "ground_state": {"method": "r²SCAN", "program": "our DFT code", "energy_above_hull_meV_per_atom": 0, "magnetic_order": "ferrimagnetic", "kind_of_order_is_decided_in_this_method": false}, "notes_on_the_results": {"notes": ["In 10²¹ V/m², Vzz comes out as +4.03 (asymmetry 0.00) at Ce1 and +2.3 (asymmetry 0.00) at Ce2. That isn't given as a value, since the f shell may be partly filled, and this calculation can't be relied on for which of its orbitals are filled.", "By Löwdin's projections, In's p orbital along the axis of Vzz holds 0.84 electrons, and the two across it 0.82 each on average. These counts move charge from anions to cations, so they compare only between sites with like neighbours, and to about 0.03 electron. In our tests an imbalance of under 0.2 electron followed the gradient poorly.", "At Ni1, Ni2, Ni3 and Ni4, a coarser mesh of k-points may change the gradient by up to a quarter, or by 0.04 × 10²¹ V/m² where it is small.", "The remaining notes are on the crystal's structure and ground state.", "The magnetic order is undecided, since the lowest states are too close to rank with confidence. DFT often gives a metal weak moments that the real one lacks, so this one's may not be real."]}, "run_times": {"this_property": ["Our DFT code, r²SCAN single point with electric field gradients, 2 runs (28 atoms, spin-polarised): 2.2 min (243 k-points) and 4.1 min (363 k-points) on 16 vCPUs.", "Our DFT code, r²SCAN single point (28 atoms, 300 k-points, spin-polarised): 2.0 min on 16 vCPUs (AMD EPYC).", "Together these used 2.2 vCPU-hours."]}}